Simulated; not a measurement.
{"formula": "Ba5SrIn6", "space_group": "Immm", "property": "plasma frequency and Fermi velocity", "method": {"name": "r²SCAN", "program": "The DFT code and BoltzTraP2 26.3.1", "known_error": "In our tests on 28 metals, its plasma frequencies missed the measured ones by 13% in the median and were mostly too high, most of all in the magnets Fe and FeSn, at 1.7 and 2.6 times the measured."}, "notes": ["BoltzTraP2 interpolated the bands from 1513 irreducible k-points. The sums over the Fermi surface are at 300 K, without spin–orbit coupling. The plasma frequency is Drude's, unscreened. All electrons are taken to have one mean free path λ, which isn't calculated. Correlations that make electrons heavier are left out.", "These are the figures of the magnetic order that is given, and can change much with that order."], "caution": "Some of these results are doubtful; see the notes after them.", "structure": {"cell": {"a": 6.066, "b": 8.309, "c": 18.131}, "sites": [["Ba", "2a", 0, 0, 0], ["Ba", "4i", 0, 0, 0.3204], ["Ba", "4j", 0.5, 0, 0.1579], ["Sr", "2d", 0.5, 0, 0.5], ["In", "4h", 0, 0.2077, 0.5], ["In", "8l", 0, 0.2775, 0.1614]], "relaxed_in": "r²SCAN", "starting_structure": "a calculated one from the Alexandria database"}, "values": {"plasma_frequency_eV": 1.18, "rms_fermi_velocity_1e5_m_per_s": 3.25, "resistivity_times_mean_free_path_1e-16_ohm_m2": 128, "lowest_plasma_frequency_eV": 1.13, "highest_plasma_frequency_eV": 1.26, "resistivity_times_mean_free_path_along_best_axis_1e-16_ohm_m2": 112, "resistivity_times_mean_free_path_along_worst_axis_1e-16_ohm_m2": 150}, "ground_state": {"method": "r²SCAN", "program": "dft", "energy_above_hull_meV_per_atom": 41, "magnetic_order": "antiferromagnetic"}, "notes_on_the_results": {"notes": ["The plasma frequency is 1.26 eV along c, 1.15 along a and 1.13 along b, with a root mean square of 1.18. On their own k-mesh, these sums have 0.19 states per eV and atom at the Fermi level.", "The resistivity times λ is 112 × 10⁻¹⁶ Ω m² along c, 127 along a and 150 along b, with a harmonic mean of 128.", "In this method it has few carriers, whose number rests on a slight overlap of the bands, so these figures are only rough.", "The remaining notes are on the crystal's structure and ground state.", "Only some starts reach its moments, and DFT often gives such a metal moments that the real one lacks, so this one's may not be real."]}, "run_times": {"this_property": ["r²SCAN single point with band energies, 10 runs (12 atoms, 192 k-points, spin-polarised): from 55 s (bands at 40 k-points) to 3.3 min (bands at 756 k-points) on 16 vCPUs (AMD EPYC), summing to 22 min.", "BoltzTraP2, band interpolation and Boltzmann transport, 5 runs (12 atoms): from 4 s (12 bands, 40 irreducible k-points) to 17 s (14 bands, 1,513 irreducible k-points) on 4 vCPUs (AMD EPYC), summing to 41 s.", "Together these used 5.8 vCPU-hours."]}}